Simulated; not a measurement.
{"formula": "MgPdSn", "space_group": "Pnma", "property": "band gap", "method": {"name": "HSE06, without phonons or spin–orbit coupling", "program": "dft", "known_error": "In our tests HSE06 closed several narrow gaps, of up to 0.3 eV, and an optical one of 0.75 eV. A zero can also be false where the real crystal has a lower symmetry."}, "structure": {"cell": {"a": 6.998, "b": 4.651, "c": 7.434}, "sites": [["Mg", "4c", 0.0248, 0.25, 0.2086], ["Pd", "4c", 0.347, 0.25, 0.958], ["Sn", "4c", 0.2247, 0.25, 0.616]], "relaxed_in": "r²SCAN", "starting_structure": "a calculated one from the Alexandria database"}, "values": {"band_gap_eV": 0.0, "band_gap_with_spin_orbit_eV": null}, "ground_state": {"method": "r²SCAN", "program": "dft", "energy_above_hull_meV_per_atom": 88, "band_gap_eV": 0.0, "band_gap_with_spin_orbit_eV": 0.0, "magnetic_order": "none"}, "notes_on_the_results": {"notes": ["HSE06 with spin–orbit coupling wasn't run, since so plain a metal would have no gap with it either.", "The remaining notes are on the crystal's structure and ground state.", "The crystal lies 88 meV per atom above another structure of this formula, one from OQMD in space group F-43m."]}, "run_times": {"this_property": ["HSE06 single point with band energies (12 atoms, 64 k-points, bands at 9 k-points): 62 s on 16 vCPUs (Intel Xeon)."]}}